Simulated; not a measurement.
{"series": "Ions by the loss of Me from TeMeX, in the gas", "what_changes": "the ligand X", "about": "These values are gathered from the members' own records, and the series may have further members that aren't given here. A pair of members is compared in the methods that have both. The methods disagree on it if two put it in opposite orders, each by more than any stated margin, and it's otherwise too close to tell if one is within that margin. Signs are counted likewise. A percentage is null where the mean size is within the margin. Agreement between methods doesn't show that they're right.", "quantities": [{"quantity": "the threshold at 0 K of dissociative attachment, with the electron on what is lost, in eV", "methods_and_checks": ["A threshold is the least energy that an electron has to bring for the parts at rest, with no barrier or resonance calculated, and a negative one means that the step gives out energy. Single points in PySCF, in a triple-zeta basis with diffuse functions (quadruple zeta for CCSD(T)), on ωB97X-D3(BJ) structures, with a shared spin–orbit shift and, unless the value is vertical, zero-point energy. A member may never have been made. Each ion has the lowest form that any start reached. Other isomers weren't searched for, and may lie lower. Thresholds of attachment aren't checked against measurements."], "members": [{"member": "e⁻ + TeHMe → TeH + CH3⁻ (X = H)", "ωB97M-V": 2.13, "PBE0-D3(BJ)": 2.28, "r²SCAN-D4": 2.16, "B2GP-PLYP-D3(BJ)": 2.18, "CCSD(T)": 2.12}, {"member": "e⁻ + TeMe2 → TeMe + CH3⁻ (X = Me)", "ωB97M-V": 2.13, "PBE0-D3(BJ)": 2.27, "r²SCAN-D4": 2.15, "B2GP-PLYP-D3(BJ)": 2.19, "CCSD(T)": 2.14}, {"member": "e⁻ + TeMe(CF3) → Te(CF3) + CH3⁻ (X = CF3, trifluoromethyl)", "ωB97M-V": 2.28, "PBE0-D3(BJ)": 2.4, "r²SCAN-D4": 2.29, "B2GP-PLYP-D3(BJ)": 2.33, "CCSD(T)": 2.27}, {"member": "e⁻ + TeMe(vinyl) → Te(vinyl) + CH3⁻ (X = vinyl, vinyl)", "ωB97M-V": 2.14, "PBE0-D3(BJ)": 2.29, "r²SCAN-D4": 2.17, "B2GP-PLYP-D3(BJ)": 2.23, "CCSD(T)": 2.16}, {"member": "e⁻ + TeMePh → TePh + CH3⁻ (X = Ph)", "ωB97M-V": 2.07, "PBE0-D3(BJ)": 2.21, "r²SCAN-D4": 2.1, "B2GP-PLYP-D3(BJ)": 2.16, "CCSD(T)": 2.1}, {"member": "e⁻ + TeMe(SiH3) → Te(SiH3) + CH3⁻ (X = SiH3, silyl)", "ωB97M-V": 2.12, "PBE0-D3(BJ)": 2.26, "r²SCAN-D4": 2.14, "B2GP-PLYP-D3(BJ)": 2.19, "CCSD(T)": 2.12}, {"member": "e⁻ + TeMeCl → TeCl + CH3⁻ (X = Cl)", "ωB97M-V": 2.16, "PBE0-D3(BJ)": 2.29, "r²SCAN-D4": 2.17, "B2GP-PLYP-D3(BJ)": 2.22, "CCSD(T)": 2.16}, {"member": "e⁻ + TeMeBr → TeBr + CH3⁻ (X = Br)", "ωB97M-V": 2.12, "PBE0-D3(BJ)": 2.25, "r²SCAN-D4": 2.12, "B2GP-PLYP-D3(BJ)": 2.18, "CCSD(T)": 2.12}, {"member": "e⁻ + TeMe(NCO) → Te(NCO) + CH3⁻ (X = NCO, isocyanato)", "ωB97M-V": 2.16, "PBE0-D3(BJ)": 2.3, "r²SCAN-D4": 2.18, "B2GP-PLYP-D3(BJ)": 2.23, "CCSD(T)": 2.18}, {"member": "e⁻ + TeMe(NHMe) → Te(NHMe) + CH3⁻ (X = NHMe, methylamido)", "ωB97M-V": 2.07, "PBE0-D3(BJ)": 2.16, "r²SCAN-D4": 2.02, "B2GP-PLYP-D3(BJ)": 2.1, "CCSD(T)": 2.09}, {"member": "e⁻ + TeMe(NHtBu) → Te(NHtBu) + CH3⁻ (X = NHtBu, tert-butylamido)", "ωB97M-V": 2.09, "PBE0-D3(BJ)": 2.18, "r²SCAN-D4": 2.05, "B2GP-PLYP-D3(BJ)": 2.11, "CCSD(T)": 2.1}, {"member": "e⁻ + TeMe(NEt2) → Te(NEt2) + CH3⁻ (X = NEt2, diethylamido)", "ωB97M-V": 2.01, "PBE0-D3(BJ)": 2.09, "r²SCAN-D4": 1.92, "B2GP-PLYP-D3(BJ)": 2.0, "CCSD(T)": 1.99}, {"member": "e⁻ + TeMe(NiPr2) → Te(NiPr2) + CH3⁻ (X = NiPr2, diisopropylamido)", "ωB97M-V": 2.0, "PBE0-D3(BJ)": 2.07, "r²SCAN-D4": 1.9, "B2GP-PLYP-D3(BJ)": 1.99, "CCSD(T)": 1.97}, {"member": "e⁻ + TeMe(OtBu) → Te(OtBu) + CH3⁻ (X = OtBu, tert-butoxo)", "ωB97M-V": 2.17, "PBE0-D3(BJ)": 2.29, "r²SCAN-D4": 2.16, "B2GP-PLYP-D3(BJ)": 2.21, "CCSD(T)": 2.17}, {"member": "e⁻ + TeMe(OSiMe3) → Te(OSiMe3) + CH3⁻ (X = OSiMe3, trimethylsiloxo)", "ωB97M-V": 2.17, "PBE0-D3(BJ)": 2.29, "r²SCAN-D4": 2.17, "B2GP-PLYP-D3(BJ)": 2.22, "CCSD(T)": 2.18}, {"member": "e⁻ + TeMe(SH) → Te(SH) + CH3⁻ (X = SH, sulfanyl)", "ωB97M-V": 2.12, "PBE0-D3(BJ)": 2.22, "r²SCAN-D4": 2.08, "B2GP-PLYP-D3(BJ)": 2.17, "CCSD(T)": 2.11}, {"member": "e⁻ + TeMe(SMe) → Te(SMe) + CH3⁻ (X = SMe, methanethiolato)", "ωB97M-V": 2.09, "PBE0-D3(BJ)": 2.17, "r²SCAN-D4": 2.02, "B2GP-PLYP-D3(BJ)": 2.12, "CCSD(T)": 2.08}], "agreement": {"margin": 0.05, "all methods": {"on_each_member's_sign": {"agree": 17, "disagree": 0}, "on_each_pair's_order": {"agree": 61, "disagree": 0, "too_close_to_tell": 75}}, "PBE0-D3(BJ) against ωB97M-V": {"on_each_member's_sign": {"agree": 17, "disagree": 0}, "on_each_pair's_order": {"agree": 66, "disagree": 0, "too_close_to_tell": 70}, "mean_difference": 0.117, "mean_absolute_difference_as_percent_of_the_mean_size": 5.5, "mean_absolute_difference_in_changes_between_members_as_percent_of_their_mean_size": 42.9}, "r²SCAN-D4 against ωB97M-V": {"on_each_member's_sign": {"agree": 17, "disagree": 0}, "on_each_pair's_order": {"agree": 65, "disagree": 0, "too_close_to_tell": 71}, "mean_difference": -0.0135, "mean_absolute_difference_as_percent_of_the_mean_size": 1.6, "mean_absolute_difference_in_changes_between_members_as_percent_of_their_mean_size": 67.8}, "B2GP-PLYP-D3(BJ) against ωB97M-V": {"on_each_member's_sign": {"agree": 17, "disagree": 0}, "on_each_pair's_order": {"agree": 63, "disagree": 0, "too_close_to_tell": 73}, "mean_difference": 0.0471, "mean_absolute_difference_as_percent_of_the_mean_size": 2.3, "mean_absolute_difference_in_changes_between_members_as_percent_of_their_mean_size": 45.2}, "CCSD(T) against ωB97M-V": {"on_each_member's_sign": {"agree": 17, "disagree": 0}, "on_each_pair's_order": {"agree": 62, "disagree": 0, "too_close_to_tell": 74}, "mean_difference": 0.00176, "mean_absolute_difference_as_percent_of_the_mean_size": 0.6, "mean_absolute_difference_in_changes_between_members_as_percent_of_their_mean_size": 25.7}}}, {"quantity": "the threshold at 0 K of dissociative ionisation, in eV", "methods_and_checks": ["A threshold is the least energy that an electron has to bring for the parts at rest, with no barrier or resonance calculated, and a negative one means that the step gives out energy. Single points in PySCF, in a triple-zeta basis with diffuse functions (quadruple zeta for CCSD(T)), on ωB97X-D3(BJ) structures, with a shared spin–orbit shift and, unless the value is vertical, zero-point energy. A member may never have been made. Each ion has the lowest form that any start reached. Other isomers weren't searched for, and may lie lower. The check that follows covers only the members that are marked as within it. On 16 measured thresholds of dissociative ionisation (of halomethanes, three hydrides and three carbonyls), ωB97M-V is off by a mean of 0.25 eV (2.1%), which passes the limit of 3% that was set beforehand, as do its trends."], "members": [{"member": "e⁻ + TeHMe → TeH⁺ + CH3 + 2 e⁻ (X = H)", "ωB97M-V": 11.25, "PBE0-D3(BJ)": 11.26, "r²SCAN-D4": 11.08, "B2GP-PLYP-D3(BJ)": 11.12, "CCSD(T)": 11.17}, {"member": "e⁻ + TeMe2 → TeMe⁺ + CH3 + 2 e⁻ (X = Me)", "ωB97M-V": 10.55, "PBE0-D3(BJ)": 10.52, "r²SCAN-D4": 10.33, "B2GP-PLYP-D3(BJ)": 10.44, "CCSD(T)": 10.52}, {"member": "e⁻ + TeMe(CF3) → Te(CF3)⁺ + CH3 + 2 e⁻ (X = CF3, trifluoromethyl)", "ωB97M-V": 11.6, "PBE0-D3(BJ)": 11.51, "r²SCAN-D4": 11.31, "B2GP-PLYP-D3(BJ)": 11.48, "CCSD(T)": 11.54}, {"member": "e⁻ + TeMe(vinyl) → Te(vinyl)⁺ + CH3 + 2 e⁻ (X = vinyl, vinyl)", "ωB97M-V": 10.47, "PBE0-D3(BJ)": 10.42, "r²SCAN-D4": 10.22, "B2GP-PLYP-D3(BJ)": 10.37, "CCSD(T)": 10.48}, {"member": "e⁻ + TeMePh → TePh⁺ + CH3 + 2 e⁻ (X = Ph)", "ωB97M-V": 10.09, "PBE0-D3(BJ)": 9.99, "r²SCAN-D4": 9.79, "B2GP-PLYP-D3(BJ)": 10.0, "CCSD(T)": 10.13}, {"member": "e⁻ + TeMe(SiH3) → Te(SiH3)⁺ + CH3 + 2 e⁻ (X = SiH3, silyl)", "ωB97M-V": 10.7, "PBE0-D3(BJ)": 10.71, "r²SCAN-D4": 10.53, "B2GP-PLYP-D3(BJ)": 10.6, "CCSD(T)": 10.67}, {"member": "e⁻ + TeMeCl → TeCl⁺ + CH3 + 2 e⁻ (X = Cl)", "ωB97M-V": 11.1, "PBE0-D3(BJ)": 11.05, "r²SCAN-D4": 10.82, "B2GP-PLYP-D3(BJ)": 10.98, "CCSD(T)": 11.06}, {"member": "e⁻ + TeMeBr → TeBr⁺ + CH3 + 2 e⁻ (X = Br)", "ωB97M-V": 10.9, "PBE0-D3(BJ)": 10.82, "r²SCAN-D4": 10.59, "B2GP-PLYP-D3(BJ)": 10.76, "CCSD(T)": 10.85}, {"member": "e⁻ + TeMe(NCO) → Te(NCO)⁺ + CH3 + 2 e⁻ (X = NCO, isocyanato)", "ωB97M-V": 10.96, "PBE0-D3(BJ)": 10.9, "r²SCAN-D4": 10.67, "B2GP-PLYP-D3(BJ)": 10.85, "CCSD(T)": 10.97}, {"member": "e⁻ + TeMe(NHMe) → Te(NHMe)⁺ + CH3 + 2 e⁻ (X = NHMe, methylamido)", "note": "The triplet of Te(NHMe)⁺ lies too close to its singlet to be sure of its spin. In ωB97M-V, Te(NHMe)⁺ is a mixture of spins (⟨S²⟩ is 0.38, against 0.00 for a pure singlet), and no energy is corrected for that.", "ωB97M-V": 9.9, "PBE0-D3(BJ)": 9.85, "r²SCAN-D4": 9.63, "B2GP-PLYP-D3(BJ)": 9.76, "CCSD(T)": 9.81}, {"member": "e⁻ + TeMe(NHtBu) → Te(NHtBu)⁺ + CH3 + 2 e⁻ (X = NHtBu, tert-butylamido)", "note": "The triplet of Te(NHtBu)⁺ lies too close to its singlet to be sure of its spin. In ωB97M-V, Te(NHtBu)⁺ is a mixture of spins (⟨S²⟩ is 0.35, against 0.00 for a pure singlet), and no energy is corrected for that.", "ωB97M-V": 9.66, "PBE0-D3(BJ)": 9.57, "r²SCAN-D4": 9.33, "B2GP-PLYP-D3(BJ)": 9.49, "CCSD(T)": 9.55}, {"member": "e⁻ + TeMe(NEt2) → Te(NEt2)⁺ + CH3 + 2 e⁻ (X = NEt2, diethylamido)", "note": "The triplet of Te(NEt2)⁺ lies too close to its singlet to be sure of its spin. In ωB97M-V, Te(NEt2)⁺ is a mixture of spins (⟨S²⟩ is 0.25, against 0.00 for a pure singlet), and no energy is corrected for that.", "ωB97M-V": 9.39, "PBE0-D3(BJ)": 9.27, "r²SCAN-D4": 9.01, "B2GP-PLYP-D3(BJ)": 9.2, "CCSD(T)": 9.25}, {"member": "e⁻ + TeMe(NiPr2) → Te(NiPr2)⁺ + CH3 + 2 e⁻ (X = NiPr2, diisopropylamido)", "note": "The triplet of Te(NiPr2)⁺ lies too close to its singlet to be sure of its spin. In ωB97M-V, Te(NiPr2)⁺ is a mixture of spins (⟨S²⟩ is 0.26, against 0.00 for a pure singlet), and no energy is corrected for that.", "ωB97M-V": 9.22, "PBE0-D3(BJ)": 9.11, "r²SCAN-D4": 8.82, "B2GP-PLYP-D3(BJ)": 8.99, "CCSD(T)": 9.09}, {"member": "e⁻ + TeMe(OtBu) → Te(OtBu)⁺ + CH3 + 2 e⁻ (X = OtBu, tert-butoxo)", "ωB97M-V": 10.18, "PBE0-D3(BJ)": 10.09, "r²SCAN-D4": 9.83, "B2GP-PLYP-D3(BJ)": 10.0, "CCSD(T)": 10.16}, {"member": "e⁻ + TeMe(OSiMe3) → Te(OSiMe3)⁺ + CH3 + 2 e⁻ (X = OSiMe3, trimethylsiloxo)", "ωB97M-V": 10.15, "PBE0-D3(BJ)": 10.04, "r²SCAN-D4": 9.81, "B2GP-PLYP-D3(BJ)": 9.99, "CCSD(T)": 10.14}, {"member": "e⁻ + TeMe(SH) → Te(SH)⁺ + CH3 + 2 e⁻ (X = SH, sulfanyl)", "note": "The singlet of Te(SH)⁺ lies too close to its triplet to be sure of its spin.", "ωB97M-V": 10.72, "PBE0-D3(BJ)": 10.65, "r²SCAN-D4": 10.42, "B2GP-PLYP-D3(BJ)": 10.58, "CCSD(T)": 10.68}, {"member": "e⁻ + TeMe(SMe) → Te(SMe)⁺ + CH3 + 2 e⁻ (X = SMe, methanethiolato)", "note": "The singlet of Te(SMe)⁺ lies too close to its triplet to be sure of its spin.", "ωB97M-V": 10.36, "PBE0-D3(BJ)": 10.25, "r²SCAN-D4": 10.01, "B2GP-PLYP-D3(BJ)": 10.2, "CCSD(T)": 10.33}], "agreement": {"margin": 0.05, "all methods": {"on_each_member's_sign": {"agree": 17, "disagree": 0}, "on_each_pair's_order": {"agree": 131, "disagree": 0, "too_close_to_tell": 5}}, "PBE0-D3(BJ) against ωB97M-V": {"on_each_member's_sign": {"agree": 17, "disagree": 0}, "on_each_pair's_order": {"agree": 133, "disagree": 0, "too_close_to_tell": 3}, "mean_difference": -0.07, "mean_absolute_difference_as_percent_of_the_mean_size": 0.7, "mean_absolute_difference_in_changes_between_members_as_percent_of_their_mean_size": 5.9}, "r²SCAN-D4 against ωB97M-V": {"on_each_member's_sign": {"agree": 17, "disagree": 0}, "on_each_pair's_order": {"agree": 132, "disagree": 0, "too_close_to_tell": 4}, "mean_difference": -0.294, "mean_absolute_difference_as_percent_of_the_mean_size": 2.8, "mean_absolute_difference_in_changes_between_members_as_percent_of_their_mean_size": 9.7}, "B2GP-PLYP-D3(BJ) against ωB97M-V": {"on_each_member's_sign": {"agree": 17, "disagree": 0}, "on_each_pair's_order": {"agree": 132, "disagree": 0, "too_close_to_tell": 4}, "mean_difference": -0.141, "mean_absolute_difference_as_percent_of_the_mean_size": 1.3, "mean_absolute_difference_in_changes_between_members_as_percent_of_their_mean_size": 5.6}, "CCSD(T) against ωB97M-V": {"on_each_member's_sign": {"agree": 17, "disagree": 0}, "on_each_pair's_order": {"agree": 131, "disagree": 0, "too_close_to_tell": 5}, "mean_difference": -0.0471, "mean_absolute_difference_as_percent_of_the_mean_size": 0.5, "mean_absolute_difference_in_changes_between_members_as_percent_of_their_mean_size": 7.5}}}, {"quantity": "the threshold at 0 K of dissociative attachment, with the electron on what remains, in eV", "methods_and_checks": ["A threshold is the least energy that an electron has to bring for the parts at rest, with no barrier or resonance calculated, and a negative one means that the step gives out energy. Single points in PySCF, in a triple-zeta basis with diffuse functions (quadruple zeta for CCSD(T)), on ωB97X-D3(BJ) structures, with a shared spin–orbit shift and, unless the value is vertical, zero-point energy. A member may never have been made. Each ion has the lowest form that any start reached. Other isomers weren't searched for, and may lie lower. Thresholds of attachment aren't checked against measurements."], "members": [{"member": "e⁻ + TeHMe → TeH⁻ + CH3 (X = H)", "ωB97M-V": 0.21, "PBE0-D3(BJ)": 0.22, "r²SCAN-D4": 0.04, "B2GP-PLYP-D3(BJ)": 0.2, "CCSD(T)": 0.17}, {"member": "e⁻ + TeMe2 → TeMe⁻ + CH3 (X = Me)", "ωB97M-V": 0.57, "PBE0-D3(BJ)": 0.59, "r²SCAN-D4": 0.41, "B2GP-PLYP-D3(BJ)": 0.55, "CCSD(T)": 0.52}, {"member": "e⁻ + TeMe(CF3) → Te(CF3)⁻ + CH3 (X = CF3, trifluoromethyl)", "ωB97M-V": -0.27, "PBE0-D3(BJ)": -0.22, "r²SCAN-D4": -0.39, "B2GP-PLYP-D3(BJ)": -0.29, "CCSD(T)": -0.32}, {"member": "e⁻ + TeMe(vinyl) → Te(vinyl)⁻ + CH3 (X = vinyl, vinyl)", "ωB97M-V": 0.31, "PBE0-D3(BJ)": 0.32, "r²SCAN-D4": 0.13, "B2GP-PLYP-D3(BJ)": 0.28, "CCSD(T)": 0.26}, {"member": "e⁻ + TeMePh → TePh⁻ + CH3 (X = Ph)", "ωB97M-V": 0.09, "PBE0-D3(BJ)": 0.11, "r²SCAN-D4": -0.08, "B2GP-PLYP-D3(BJ)": 0.06, "CCSD(T)": 0.05}, {"member": "e⁻ + TeMe(SiH3) → Te(SiH3)⁻ + CH3 (X = SiH3, silyl)", "ωB97M-V": -0.16, "PBE0-D3(BJ)": -0.15, "r²SCAN-D4": -0.36, "B2GP-PLYP-D3(BJ)": -0.16, "CCSD(T)": -0.2}, {"member": "e⁻ + TeMeCl → TeCl⁻ + CH3 (X = Cl)", "ωB97M-V": -0.09, "PBE0-D3(BJ)": -0.04, "r²SCAN-D4": -0.2, "B2GP-PLYP-D3(BJ)": -0.1, "CCSD(T)": -0.11}, {"member": "e⁻ + TeMeBr → TeBr⁻ + CH3 (X = Br)", "ωB97M-V": -0.15, "PBE0-D3(BJ)": -0.1, "r²SCAN-D4": -0.26, "B2GP-PLYP-D3(BJ)": -0.15, "CCSD(T)": -0.18}, {"member": "e⁻ + TeMe(NCO) → Te(NCO)⁻ + CH3 (X = NCO, isocyanato)", "ωB97M-V": -0.23, "PBE0-D3(BJ)": -0.17, "r²SCAN-D4": -0.28, "B2GP-PLYP-D3(BJ)": -0.25, "CCSD(T)": -0.27}, {"member": "e⁻ + TeMe(NHMe) → Te(NHMe)⁻ + CH3 (X = NHMe, methylamido)", "ωB97M-V": 0.58, "PBE0-D3(BJ)": 0.59, "r²SCAN-D4": 0.41, "B2GP-PLYP-D3(BJ)": 0.55, "CCSD(T)": 0.52}, {"member": "e⁻ + TeMe(NHtBu) → Te(NHtBu)⁻ + CH3 (X = NHtBu, tert-butylamido)", "ωB97M-V": 0.57, "PBE0-D3(BJ)": 0.6, "r²SCAN-D4": 0.41, "B2GP-PLYP-D3(BJ)": 0.55, "CCSD(T)": 0.51}, {"member": "e⁻ + TeMe(NEt2) → Te(NEt2)⁻ + CH3 (X = NEt2, diethylamido)", "ωB97M-V": 0.41, "PBE0-D3(BJ)": 0.43, "r²SCAN-D4": 0.23, "B2GP-PLYP-D3(BJ)": 0.38, "CCSD(T)": 0.34}, {"member": "e⁻ + TeMe(NiPr2) → Te(NiPr2)⁻ + CH3 (X = NiPr2, diisopropylamido)", "ωB97M-V": 0.54, "PBE0-D3(BJ)": 0.57, "r²SCAN-D4": 0.38, "B2GP-PLYP-D3(BJ)": 0.52, "CCSD(T)": 0.47}, {"member": "e⁻ + TeMe(OtBu) → Te(OtBu)⁻ + CH3 (X = OtBu, tert-butoxo)", "ωB97M-V": 0.4, "PBE0-D3(BJ)": 0.43, "r²SCAN-D4": 0.27, "B2GP-PLYP-D3(BJ)": 0.39, "CCSD(T)": 0.36}, {"member": "e⁻ + TeMe(OSiMe3) → Te(OSiMe3)⁻ + CH3 (X = OSiMe3, trimethylsiloxo)", "ωB97M-V": 0.22, "PBE0-D3(BJ)": 0.29, "r²SCAN-D4": 0.11, "B2GP-PLYP-D3(BJ)": 0.22, "CCSD(T)": 0.18}, {"member": "e⁻ + TeMe(SH) → Te(SH)⁻ + CH3 (X = SH, sulfanyl)", "ωB97M-V": 0.17, "PBE0-D3(BJ)": 0.2, "r²SCAN-D4": 0.04, "B2GP-PLYP-D3(BJ)": 0.16, "CCSD(T)": 0.13}, {"member": "e⁻ + TeMe(SMe) → Te(SMe)⁻ + CH3 (X = SMe, methanethiolato)", "ωB97M-V": 0.22, "PBE0-D3(BJ)": 0.25, "r²SCAN-D4": 0.08, "B2GP-PLYP-D3(BJ)": 0.2, "CCSD(T)": 0.17}], "agreement": {"margin": 0.05, "all methods": {"on_each_member's_sign": {"agree": 13, "disagree": 1, "too_close_to_tell": 3}, "on_each_pair's_order": {"agree": 115, "disagree": 1, "too_close_to_tell": 20}}, "PBE0-D3(BJ) against ωB97M-V": {"on_each_member's_sign": {"agree": 16, "disagree": 0, "too_close_to_tell": 1}, "on_each_pair's_order": {"agree": 119, "disagree": 0, "too_close_to_tell": 17}, "mean_difference": 0.0312, "mean_absolute_difference_as_percent_of_the_mean_size": 10.2, "mean_absolute_difference_in_changes_between_members_as_percent_of_their_mean_size": 6.1}, "r²SCAN-D4 against ωB97M-V": {"on_each_member's_sign": {"agree": 14, "disagree": 1, "too_close_to_tell": 2}, "on_each_pair's_order": {"agree": 116, "disagree": 1, "too_close_to_tell": 19}, "mean_difference": -0.144, "mean_absolute_difference_as_percent_of_the_mean_size": 47.2, "mean_absolute_difference_in_changes_between_members_as_percent_of_their_mean_size": 12.0}, "B2GP-PLYP-D3(BJ) against ωB97M-V": {"on_each_member's_sign": {"agree": 17, "disagree": 0}, "on_each_pair's_order": {"agree": 120, "disagree": 0, "too_close_to_tell": 16}, "mean_difference": -0.0165, "mean_absolute_difference_as_percent_of_the_mean_size": 5.4, "mean_absolute_difference_in_changes_between_members_as_percent_of_their_mean_size": 3.5}, "CCSD(T) against ωB97M-V": {"on_each_member's_sign": {"agree": 16, "disagree": 0, "too_close_to_tell": 1}, "on_each_pair's_order": {"agree": 121, "disagree": 0, "too_close_to_tell": 15}, "mean_difference": -0.0465, "mean_absolute_difference_as_percent_of_the_mean_size": 15.2, "mean_absolute_difference_in_changes_between_members_as_percent_of_their_mean_size": 4.3}}}]}